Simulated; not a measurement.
{"material": "amorphous SiO₂/largely crystalline HfO₂ with an oxide layer of 50% Be and 50% V", "family": "dipole layers between amorphous silica and largely crystalline hafnia", "design": {"dopant": "V", "codopant": "Be", "share": 50}, "added_cations_1e14_per_cm2": {"Be": 3.63, "V": 3.63}, "method": "Learned potentials made this structure. NEP89 quenched the two films, and PET-MAD relaxed them, and then, with every mass set to 25 u, melted the middle of the stack at 5000 K, held it at 3200 K for 4.5 ps, cooled it to 1400 K in 9 ps and then to 100 K, and relaxed it. r²SCAN at 500 eV (PAW, Γ point, dipole correction) then relaxed it for up to 12 steps, towards 0.12 eV/Å. Atoms tagged 0 stayed where the potentials put them, and those tagged 2 moved as one body. The undoped stacks' and crystalline oxides' values were calculated beforehand in the DFT code, with the same PAW files. A threshold shift is the vacuum step of a blank, which is the same stack with a layer of HfO₂, less this stack's.", "check_against_measurements": "This method missed its check: for six elements, differences between mean shifts were 0.32 V off, where 0.25 was allowed and predicting no change gives 0.44. That supports a large change's direction, and not its size. The other quantities are unchecked. No measured shift was compared for Be. No measured shift was compared for V.", "limits": "There is no silicon channel, gate metal or fixed charge, and the layer was put at the interface by hand. The potentials have no explicit long-range electrostatics. PET-MAD's energies favour large dipoles more than r²SCAN's do, so it probably exaggerates differences between layers. The slab's free faces can set its gap. The melt's height is fixed by an assumed volume for each oxide, which the added thickness mostly repeats.", "note": "This is one small glass. Its step scatters from glass to glass by 0.6 to 1.2 V, depending on the layer, so only the mean of many is a prediction. A state's shares are as the DFT code divides it among the atoms, and another division would give other shares.", "zero_of_the_shifts": "The blank only adds HfO₂ to HfO₂, which should shift nothing, yet its vacuum step lies 0.26 ± 0.05 V from that of the stack with no layer, for an unknown cause. So the zero of these shifts is unsure by about that much, and those from the blank were mostly more negative than the measured ones.", "threshold_shift_of_all_cells_V": {"mean": 0.004, "standard_error": 0.084, "cells": 123, "mean_from_the_stack_with_no_layer": 0.261}, "r2SCAN": {"vacuum_step_hafnia_less_silica_eV": -1.345, "slab_gap_eV": 2.232, "highest_filled_state_shares": {"O": 0.95, "Si": 0.0, "Hf": 0.05, "V": 0.0, "Be": 0.0}, "lowest_empty_state_shares": {"O": 0.26, "Si": 0.0, "Hf": 0.01, "V": 0.72, "Be": 0.01}, "threshold_shift_V": 0.429, "largest_force_left_eV_per_angstrom": 0.322, "dopants": {"Be": {"effective_coordination_number": 3.7, "oxygen_bond_angstrom": 1.608, "share_of_its_oxygens_on_Si": 0.09, "share_of_its_oxygens_on_Hf": 0.73}, "V": {"effective_coordination_number": 3.79, "oxygen_bond_angstrom": 1.71, "share_of_its_oxygens_on_Si": 0.31, "share_of_its_oxygens_on_Hf": 0.5}}, "Si_O_Si_bridges": 44, "oxygens_on_one_Si": 8, "O_O_bonds": 0}, "structure_from_the_learned_potentials": {"cell_angstrom": [10.5, 10.5, 29.0], "elements": "O O O O O O O O O O Si O O Si O Si O Si Si Si O O Si O Si Si O O O O O O O O O Si Si Si Si O O O O Si Si Si Si O O O O O O Si O Si Si Si O Si Si O O O Si O O O O O O O O O Hf O O Hf O O O O Hf Hf O Hf Hf O O O O O O O Hf Hf Hf O O O Hf O O O O Hf O O O O O Hf Hf O O O O Hf O O O Hf Hf O O Hf Hf O O O Hf O Hf O O Hf Hf O Hf O Hf O O O O V V O O Be V V O O Be Be O O O O Be O O O O O", "tags": "1111110101100110011011001100011111101000000011001010110101000101010000002122121222221111211211111221122111122212122222112121221122222111112122111111111111111111111111", "positions_angstrom": [[3.672, 7.054, 12.569], [7.869, 9.399, 15.266], [9.832, 9.874, 10.998], [1.348, 0.578, 10.02], [9.875, 5.207, 11.155], [5.437, 9.458, 15.313], [4.453, 9.65, 6.821], [1.89, 7.162, 14.386], [8.537, 1.467, 6.372], [8.172, 7.063, 10.668], [4.581, 5.835, 12.047], [7.376, 3.233, 5.059], [0.946, 4.693, 7.061], [2.808, 3.513, 12.571], [6.205, 0.206, 10.72], [6.876, 3.673, 8.983], [5.668, 2.308, 6.584], [4.498, 10.28, 14.291], [1.45, 2.162, 10.386], [7.638, 4.477, 6.1], [7.554, 4.646, 10.051], [6.977, 2.126, 9.398], [7.037, 1.801, 5.844], [3.736, 7.984, 8.88], [0.037, 4.093, 12.101], [10.473, 10.298, 9.576], [4.227, 7.091, 6.473], [0.634, 2.072, 6.652], [2.06, 8.692, 6.954], [3.252, 9.418, 13.621], [4.187, 4.372, 12.617], [4.262, 5.816, 10.448], [7.976, 0.575, 13.05], [0.159, 2.706, 11.238], [1.398, 8.465, 12.094], [10.15, 5.696, 7.085], [6.845, 7.507, 11.502], [1.544, 3.213, 7.39], [5.978, 0.838, 9.231], [6.539, 0.26, 5.467], [0.088, 8.867, 8.787], [5.784, 6.479, 8.45], [7.687, 3.846, 7.598], [4.573, 2.698, 7.71], [6.696, 10.402, 12.252], [4.816, 7.049, 9.579], [0.469, 8.68, 7.205], [9.09, 5.178, 5.96], [5.705, 8.023, 10.48], [5.279, 3.87, 8.625], [5.393, 0.355, 13.103], [10.352, 9.984, 6.429], [2.763, 2.484, 11.306], [0.203, 9.55, 12.341], [9.738, 0.863, 8.559], [2.532, 7.998, 13.164], [5.798, 6.813, 6.842], [8.807, 5.691, 10.058], [4.536, 1.378, 8.666], [9.944, 0.983, 6.959], [3.575, 8.362, 7.291], [7.05, 8.811, 12.414], [6.461, 5.6, 6.013], [1.571, 4.559, 12.414], [6.073, 9.755, 6.684], [2.544, 2.658, 13.954], [9.519, 5.755, 8.578], [6.605, 8.215, 6.532], [3.15, 3.108, 7.049], [6.627, 10.364, 8.1], [1.504, 2.949, 8.978], [10.481, 7.232, 6.688], [4.585, 1.448, 22.123], [0.758, 7.593, 19.078], [1.082, 8.169, 23.513], [1.08, 9.423, 21.93], [3.542, 3.082, 17.123], [6.331, 5.585, 22.413], [6.375, 5.37, 20.328], [1.085, 6.698, 22.125], [6.331, 4.21, 23.883], [8.078, 9.425, 21.93], [9.832, 5.586, 22.413], [4.584, 2.918, 23.515], [4.439, 7.024, 15.312], [1.131, 4.034, 19.814], [9.831, 1.414, 17.648], [1.049, 4.193, 15.751], [8.082, 6.701, 22.123], [8.814, 2.46, 19.01], [2.711, 0.222, 20.149], [1.085, 4.172, 21.933], [2.761, 5.38, 20.289], [0.817, 2.303, 18.863], [2.69, 6.719, 18.61], [1.133, 9.382, 19.83], [1.746, 0.544, 14.804], [2.834, 1.77, 23.94], [2.832, 4.211, 23.891], [0.768, 0.388, 13.052], [8.026, 3.986, 19.791], [9.827, 1.772, 23.94], [2.834, 7.022, 23.941], [2.282, 6.872, 16.699], [3.328, 4.831, 15.217], [6.628, 6.685, 18.699], [8.527, 7.727, 18.936], [6.332, 9.462, 23.888], [8.082, 1.453, 22.114], [4.582, 6.7, 22.121], [3.059, 2.944, 19.666], [9.83, 0.335, 22.414], [4.584, 4.246, 19.798], [6.331, 7.019, 23.94], [9.832, 7.021, 23.939], [4.588, 9.424, 21.928], [4.579, 4.173, 21.932], [2.832, 0.336, 22.413], [1.56, 1.781, 16.402], [9.827, 4.964, 20.3], [1.081, 1.448, 22.13], [4.54, 9.512, 19.671], [4.584, 8.169, 23.513], [9.846, 10.275, 20.333], [2.832, 9.462, 23.882], [8.082, 2.919, 23.509], [2.645, 1.525, 18.253], [4.591, 0.726, 18.499], [8.082, 4.177, 21.927], [6.337, 1.768, 23.938], [8.081, 8.17, 23.514], [9.83, 4.213, 23.884], [6.334, 0.333, 22.412], [9.762, 3.941, 13.528], [0.87, 10.339, 18.029], [9.889, 6.57, 17.89], [8.039, 9.573, 19.652], [6.219, 8.349, 19.74], [1.082, 2.921, 23.517], [6.077, 2.927, 19.445], [2.833, 5.583, 22.418], [9.827, 9.463, 23.885], [1.048, 5.258, 18.283], [4.633, 5.79, 18.477], [9.386, 5.538, 16.01], [2.668, 3.409, 15.684], [9.904, 4.123, 15.326], [9.695, 8.89, 13.458], [6.639, 7.352, 16.797], [2.973, 6.401, 15.371], [5.188, 8.079, 16.315], [8.881, 10.163, 14.376], [2.986, 8.232, 19.935], [1.69, 9.358, 15.758], [1.331, 7.796, 15.801], [0.375, 9.5, 16.648], [4.31, 8.434, 17.791], [10.071, 0.245, 15.666], [9.272, 2.817, 16.201], [8.42, 0.04, 18.019], [5.775, 1.43, 19.269], [8.079, 5.311, 18.285], [6.151, 6.239, 12.294], [6.349, 0.31, 20.232], [3.726, 0.844, 15.18], [10.374, 7.99, 16.576]]}, "structure_after_r2SCAN": {"cell_angstrom": [10.5, 10.5, 29.0], "elements": "O O O O O O O O O O Si O O Si O Si O Si Si Si O O Si O Si Si O O O O O O O O O Si Si Si Si O O O O Si Si Si Si O O O O O O Si O Si Si Si O Si Si O O O Si O O O O O O O O O Hf O O Hf O O O O Hf Hf O Hf Hf O O O O O O O Hf Hf Hf O O O Hf O O O O Hf O O O O O Hf Hf O O O O Hf O O O Hf Hf O O Hf Hf O O O Hf O Hf O O Hf Hf O Hf O Hf O O O O V V O O Be V V O O Be Be O O O O Be O O O O O", "tags": "1111110101100110011011001100011111101000000011001010110101000101010000002122121222221111211211111221122111122212122222112121221122222111112122111111111111111111111111", "positions_angstrom": [[3.505, 7.026, 12.548], [7.699, 8.812, 15.078], [9.756, 9.926, 10.985], [1.315, 0.589, 10.045], [9.847, 5.253, 11.157], [5.411, 9.466, 15.203], [4.453, 9.65, 6.821], [1.592, 7.17, 14.329], [8.537, 1.467, 6.372], [8.1, 7.047, 10.654], [4.458, 5.824, 12.055], [7.376, 3.233, 5.059], [0.946, 4.693, 7.061], [2.674, 3.521, 12.669], [6.225, 0.156, 10.676], [6.876, 3.673, 8.983], [5.668, 2.308, 6.584], [4.389, 10.212, 14.214], [1.39, 2.18, 10.4], [7.638, 4.477, 6.1], [7.553, 4.634, 10.055], [6.972, 2.127, 9.404], [7.037, 1.801, 5.844], [3.736, 7.984, 8.88], [-0.08, 4.092, 12.1], [10.453, 10.3, 9.576], [4.227, 7.091, 6.473], [0.634, 2.072, 6.652], [2.06, 8.692, 6.954], [3.067, 9.345, 13.719], [4.05, 4.386, 12.679], [4.197, 5.783, 10.442], [7.713, 0.479, 13.176], [0.066, 2.731, 11.202], [1.315, 8.518, 12.024], [10.15, 5.696, 7.085], [6.772, 7.442, 11.504], [1.544, 3.213, 7.39], [5.978, 0.838, 9.231], [6.539, 0.26, 5.467], [0.088, 8.867, 8.787], [5.784, 6.479, 8.45], [7.687, 3.846, 7.598], [4.573, 2.698, 7.71], [6.557, 10.311, 12.221], [4.778, 7.008, 9.571], [0.469, 8.68, 7.205], [9.09, 5.178, 5.96], [5.632, 7.979, 10.502], [5.279, 3.87, 8.625], [5.14, 0.19, 12.897], [10.352, 9.984, 6.429], [2.653, 2.499, 11.393], [0.135, 9.611, 12.324], [9.738, 0.863, 8.559], [2.352, 7.961, 13.142], [5.798, 6.813, 6.842], [8.785, 5.702, 10.045], [4.536, 1.378, 8.666], [9.944, 0.983, 6.959], [3.575, 8.362, 7.291], [6.992, 8.747, 12.403], [6.461, 5.6, 6.013], [1.431, 4.552, 12.495], [6.073, 9.755, 6.684], [2.381, 2.713, 14.071], [9.519, 5.755, 8.578], [6.605, 8.215, 6.532], [3.15, 3.108, 7.049], [6.627, 10.364, 8.1], [1.504, 2.949, 8.978], [10.481, 7.232, 6.688], [3.853, 1.416, 22.061], [-0.012, 7.558, 19.099], [0.351, 8.137, 23.45], [0.348, 9.391, 21.867], [2.914, 3.31, 17.452], [5.6, 5.552, 22.35], [5.613, 5.347, 20.247], [0.353, 6.665, 22.063], [5.599, 4.177, 23.82], [7.347, 9.393, 21.868], [9.1, 5.554, 22.35], [3.853, 2.885, 23.452], [4.053, 7.166, 15.244], [0.356, 4.015, 19.753], [9.076, 1.327, 17.625], [0.661, 4.148, 15.777], [7.35, 6.668, 22.06], [8.093, 2.51, 18.885], [2.019, 0.178, 20.131], [0.354, 4.139, 21.87], [2.002, 5.339, 20.219], [0.106, 2.336, 18.688], [1.874, 6.617, 18.563], [0.432, 9.362, 19.763], [1.722, 0.528, 14.768], [2.102, 1.738, 23.878], [2.1, 4.178, 23.829], [0.722, 0.434, 13.034], [7.278, 4.005, 19.718], [9.096, 1.739, 23.878], [2.103, 6.989, 23.878], [1.904, 6.937, 16.666], [3.022, 4.888, 15.337], [5.831, 6.733, 18.662], [7.79, 7.789, 18.808], [5.6, 9.429, 23.826], [7.351, 1.42, 22.052], [3.851, 6.667, 22.059], [2.268, 2.888, 19.832], [9.098, 0.303, 22.351], [3.828, 4.189, 19.672], [5.599, 6.986, 23.877], [9.101, 6.988, 23.876], [3.857, 9.392, 21.865], [3.848, 4.14, 21.869], [2.1, 0.303, 22.35], [1.4, 1.696, 16.33], [9.096, 4.937, 20.264], [0.35, 1.415, 22.067], [3.936, 9.476, 19.614], [3.852, 8.137, 23.45], [9.142, 10.292, 20.247], [2.101, 9.43, 23.819], [7.351, 2.887, 23.446], [1.979, 1.529, 18.342], [3.907, 0.704, 18.458], [7.351, 4.145, 21.864], [5.605, 1.736, 23.875], [7.35, 8.137, 23.451], [9.099, 4.18, 23.822], [5.603, 0.3, 22.35], [9.55, 3.916, 13.476], [0.212, 10.348, 17.994], [9.138, 6.625, 17.776], [7.332, 9.543, 19.643], [5.563, 8.268, 19.951], [0.351, 2.888, 23.455], [5.355, 2.902, 19.381], [2.102, 5.55, 22.355], [9.096, 9.43, 23.823], [0.261, 5.27, 18.196], [3.883, 5.822, 18.458], [8.894, 5.461, 15.916], [2.292, 3.5, 15.814], [9.507, 4.072, 15.271], [9.66, 8.898, 13.418], [6.307, 7.018, 16.642], [2.642, 6.463, 15.378], [5.07, 8.06, 16.174], [8.575, 9.898, 14.384], [2.332, 8.275, 19.575], [1.263, 9.406, 15.748], [0.942, 7.832, 15.745], [-0.095, 9.526, 16.575], [4.406, 8.445, 17.734], [9.467, 0.145, 15.742], [8.855, 2.749, 16.084], [7.604, 0.047, 17.99], [5.11, 1.407, 19.187], [7.352, 5.35, 18.273], [6.036, 6.206, 12.311], [5.649, 0.299, 20.174], [3.685, 0.835, 15.078], [9.964, 7.958, 16.523]]}, "run_times": ["melt and quench of 2 cells with the learned potential PET-MAD, 64 runs (166 atoms): 1,975 to 5,824 s each on 4 vCPUs (AMD EPYC, Intel Xeon).", "r²SCAN relaxation, 127 runs (166 atoms): 112 to 1,187 s each on 16 vCPUs (AMD EPYC, Intel Xeon).", "HSE06 single point, 4 runs (166 atoms): 580 to 856 s each on 16 vCPUs (AMD EPYC, Intel Xeon)."]}